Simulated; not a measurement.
{"formula": "Sr2Cu4SnSb3", "space_group": "P-4m2", "property": "relaxed structure and formation energy", "method": {"name": "r²SCAN", "program": "dft", "known_error": "On compounds other than oxides and halides in our tests, it missed measured formation enthalpies by 0.06 eV per atom and volumes by 1.6% on average. Its competing phases and elements may have used any of our builds. Put on one zero, their energies agreed within 0.13 meV per atom in nine of ten, but about one magnetic run in fifty ended in another state."}, "notes": ["A learned potential took the relaxation's first steps, and DFT finished it. No distortion of lower symmetry was looked for, except any that an order of spins or orbitals brings, so the crystal may be unstable against one.", "The values with spin–orbit coupling rest on a further run, with no atom moved. All the others leave it out.", "The hull is built from a list of measured and predicted phases of these elements, in the same method. Most of those were relaxed by a learned potential and then loosely by DFT, which in a few left the potential's cell as it was.", "In our tests the cohesive energies of 22 transition metals missed by 0.4 eV per atom on average, and a compound carries its elements' errors in proportion.", "The states at the Fermi level are averaged over about 0.1 eV.", "A label such as Cu1 counts that element's sites, in the structure's order.", "The formation energy is relative to fcc Sr (ferromagnetic in r²SCAN, unlike the real metal; the moments lower that metal by about 8 meV per Sr atom), fcc Cu, grey Sn and rhombohedral Sb.", "Our list of phases has no other structure of this formula, so none was compared.", "r²SCAN puts grey tin, the reference for Sn, about 0.1 eV per atom too far below white tin, the metal (against the real difference in Mehl et al., arXiv:2010.07168). So a metal's formation energy can be about 0.1 eV too high for each Sn atom, as our fit to measured intermetallics also finds, with a wide scatter. That changes its energy above the hull only where elemental Sn is a competing phase."], "structure": {"cell": {"a": 4.516, "c": 10.917}, "sites": [["Sr", "2g", 0, 0.5, 0.2373], ["Cu", "1a", 0, 0, 0], ["Cu", "1b", 0.5, 0.5, 0], ["Cu", "2g", 0, 0.5, 0.6355], ["Sn", "1c", 0.5, 0.5, 0.5], ["Sb", "1d", 0, 0, 0.5], ["Sb", "2g", 0, 0.5, 0.8711]], "relaxed_in": "r²SCAN", "before_relaxation": {"source": "a calculated one from the Alexandria database", "space_group": "P-4m2", "cell": {"a": 4.551, "c": 11.004}, "sites": [["Sr", "2g", 0, 0.5, 0.2368], ["Cu", "1a", 0, 0, 0], ["Cu", "1b", 0.5, 0.5, 0], ["Cu", "2g", 0, 0.5, 0.6364], ["Sn", "1c", 0.5, 0.5, 0.5], ["Sb", "1d", 0, 0, 0.5], ["Sb", "2g", 0, 0.5, 0.8713]]}}, "values": {"formation_energy_eV_per_atom": -0.493, "energy_above_hull_meV_per_atom": 14, "cohesive_energy_eV_per_atom": 3.5, "band_gap_eV": 0.0, "states_at_fermi_level_per_eV_per_atom": 0.33, "unenhanced_sommerfeld_coefficient_mJ_per_K2_per_mol_of_atoms": 0.78, "density_g_per_cm3": 6.81, "volume_Å3_per_atom": 22.27, "magnetic_order": "none", "formation_energy_with_spin_orbit_eV_per_atom": -0.492, "band_gap_with_spin_orbit_eV": 0.0, "states_at_fermi_level_with_spin_orbit_per_eV_per_atom": 0.32, "dimensions_of_bonding": 3, "is_polar": false, "nearest_neighbours_Å": {"Cu–Sb": 2.57, "Cu–Sn": 2.7, "Sr–Sb": 3.41}, "neighbours": {"Sr": "6 Sb (4 at 3.41 and 2 at 3.65 Å), 8 Cu (4 at 3.44 and 4 at 3.48 Å) and 2 Sn at 3.65 Å [1 more Sb at 4.00 Å]", "Cu1 and Cu2": "4 Sb at 2.66 Å, 4 Cu at 3.19 Å and 4 Sr at 3.44 Å", "Cu3": "3 Sb (1 at 2.57 and 2 at 2.70 Å), 2 Sn at 2.70 Å and 4 Sr at 3.48 Å", "Sn": "4 Cu at 2.70 Å, 4 Sb at 3.19 Å and 4 Sr at 3.65 Å [distorted cuboctahedron]", "Sb1": "4 Cu at 2.70 Å, 4 Sn at 3.19 Å and 4 Sr at 3.65 Å [distorted cuboctahedron]", "Sb2": "5 Cu (1 at 2.57 and 4 at 2.66 Å) and 4 Sr at 3.41 Å [1 more Sr at 4.00 Å]"}, "lowest_mixture_of_other_formulas": [{"formula": "SrCuSb", "space_group": "P6_3/mmc", "share_of_atoms": 0.5, "formation_energy_eV_per_atom": -0.835, "structure_is_from": "the Materials Project"}, {"formula": "SrSn3Sb4", "space_group": "Pnma", "share_of_atoms": 0.267, "formation_energy_eV_per_atom": -0.335, "structure_is_from": "the Materials Project"}, {"formula": "Cu", "share_of_atoms": 0.233}], "energy_above_that_mixture_meV_per_atom": 14}, "notes_on_the_results": {"notes": ["No lower state came from starting with parallel spins."]}, "run_times": {"relaxation_and_ground_state": ["The learned potential PET-MAD, first guess at the structure, which DFT may not use (10 atoms): 15 s on 4 vCPUs (AMD EPYC).", "r²SCAN single point, 5 runs (10 atoms): from 13 s (144 k-points, light settings) to 28 s (384 k-points) on 4 vCPUs (AMD EPYC), summing to 98 s.", "r²SCAN relaxation (10 atoms, 192 k-points, 4 steps): 13 s on 16 vCPUs (AMD EPYC).", "r²SCAN single point with band energies (10 atoms, 196 k-points, bands at 121 k-points): 16 s on 16 vCPUs (AMD EPYC).", "r²SCAN single point with density of states (10 atoms, 147 k-points, 1,176-point k-mesh for the density of states): 16 s on 16 vCPUs (AMD EPYC).", "r²SCAN+SOC single point with density of states (10 atoms, 147 k-points, 1,176-point k-mesh for the density of states): 41 s on 16 vCPUs (AMD EPYC).", "Together these used 30 vCPU-minutes."]}}